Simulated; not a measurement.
{"formula": "TaNi2B2", "space_group": "I4/mmm", "property": "electric field gradients and quadrupole couplings", "method": {"name": "r²SCAN", "program": "our DFT code", "known_error": "In our tests on 74 crystals, none a known magnet or with a U, 83 quadrupole couplings lay typically 10% from the measured ones, but small ones can be far off, and in four salts with nearly degenerate d orbitals Fe's Mössbauer splittings were mostly 1.6 to 3 times too large."}, "notes": ["The gradients are for atoms at rest. Vzz is the tensor's principal value of largest size. A coupling is the size of eQVzz/h, for the isotope's tabulated quadrupole moment Q (Stone, IAEA, INDC(NDS)-0833, 2021).", "Spin–orbit coupling is left out, which can move the gradients at and beside Ta. In our tests it moved some heavy elements' by next to nothing, and Bi's in Bi₂Se₃ by over half.", "The gradient at Ni is less sure than the known error says. In our repeats of gradients over 0.3 × 10²¹ V/m² that passed our other checks, our DFT code's and VASP's sizes differed by over a quarter at 17 of 48 sites of Ni and 12 of 44 of Ir, against 4% of all others.", "The gradients are those of the magnetic state, whose order, uneven filling of the orbitals or slight distortion can give a site a gradient or an asymmetry that the structure's symmetry forbids. Where it makes a site's atoms differ, the largest is given. An NQR line leaves out the hyperfine field of that order, which would split it."], "caution": "Some of these results are doubtful; see the notes after them.", "structure": {"cell": {"a": 3.317, "c": 8.708}, "sites": [["Ta", "2a", 0, 0, 0], ["Ni", "4d", 0, 0.5, 0.25], ["B", "4e", 0, 0, 0.3993]], "relaxed_in": "r²SCAN", "starting_structure": "a calculated one from the Alexandria database"}, "values": {"sites": {"Ta": {"Vzz_1e21_V_per_m2": -6.14, "asymmetry": 0.01, "isotope": "181Ta", "quadrupole_coupling_size_MHz": 470, "highest_NQR_line_MHz": 101}, "Ni": {"Vzz_1e21_V_per_m2": 1.57, "asymmetry": 0.28, "isotope": "61Ni", "quadrupole_coupling_size_MHz": 6.16, "highest_NQR_line_MHz": 3.12}, "B": {"Vzz_1e21_V_per_m2": -0.2, "asymmetry": 0.06, "Vzz_axis": "along c (towards a neighbouring B)", "isotope": "11B", "quadrupole_coupling_size_MHz": 0.196, "highest_NQR_line_MHz": 0.098}}}, "ground_state": {"method": "r²SCAN", "program": "our DFT code", "energy_above_hull_meV_per_atom": 20, "magnetic_order": "antiferromagnetic", "kind_of_order_is_decided_in_this_method": false}, "notes_on_the_results": {"notes": ["By Löwdin's projections, B's p orbital along the axis of Vzz holds 0.94 electrons, and the two across it 0.97 each on average. These counts move charge from anions to cations, so they compare only between sites with like neighbours, and to about 0.03 electron. In our tests an imbalance of under 0.2 electron followed the gradient poorly.", "At Ta and Ni, a coarser mesh of k-points may change the gradient by up to a quarter, or by 0.04 × 10²¹ V/m² where it is small.", "The remaining notes are on the crystal's structure and ground state.", "The magnetic order is undecided, since the lowest states are too close to rank with confidence. DFT often gives a metal weak moments that the real one lacks, so this one's may not be real."]}, "run_times": {"this_property": ["Our DFT code, r²SCAN single point with electric field gradients, 2 runs (10 atoms, spin-polarised): 30 s (1,890 k-points) and 49 s (4,320 k-points) on 16 vCPUs (AMD EPYC).", "Our DFT code, r²SCAN single point (10 atoms, 972 k-points, spin-polarised): 22 s on 16 vCPUs (AMD EPYC).", "Together these used 27 vCPU-minutes."]}}